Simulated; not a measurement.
{"formula": "MgHfNi2Bi2", "space_group": "I-42d", "property": "lattice thermal conductivity", "of": {"temperature_K": 300}, "method": {"name": "the phonons' Boltzmann equation with three-phonon, four-phonon and isotope scattering, and wave-like tunnelling between branches, on forces from r²SCAN", "program": "The DFT code, phono3py 4.13 and FourPhonon 1.3, with our own scripts for the force constants", "known_error": "In our test of r²SCAN near 300 K on 44 crystals that are bonded in three dimensions, it lay typically 13% above single crystals' measured values and 50% above polycrystals', and one in ten was off by a factor of 2."}, "notes": ["The crystal is taken as perfectly ordered, and any mixing of its elements on one kind of site, as in a solid solution, would usually lower the conductivity, and greatly if their masses differ widely.", "The conductivity is a mean over directions, for the perfect lattice as it is at 0 K, whether or not that survives to this temperature.", "The force constants were fitted to the forces in 118 randomly displaced supercells, without the long-range forces of Born charges, for which the crystal's gap in r²SCAN is too narrow.", "The strongest bonds set the cubic forces' share, which says little of a loosely held atom.", "The carriers' medians are weighted by the heat that each mode carries, and that of the free path needn't be the product of the other two. These medians follow whichever modes still carry the heat, so more scattering can raise them.", "Branches are counted from the lowest at each wavevector.", "The phonons' mesh has 810 wavevectors, and a listed mode's share of the heat is that of all its equivalent wavevectors together. The modes nearest Γ also stand for the longer waves that the mesh misses, so their shares, and those of the lowest frequencies, depend on the mesh.", "Tunnelling between branches is in the conductivity, and is left out of the shares of the heat and of the medians.", "Wavevectors q are in the reciprocal axes of the conventional cell.", "The vibrations are calculated without spin–orbit coupling, which can shift them with such heavy atoms.", "The remaining notes are on the crystal's structure and ground state.", "The ground state's two gaps alone don't show whether spin–orbit coupling has inverted the bands.", "Without spin–orbit coupling, the gap in r²SCAN of a compound of Pb, Bi or Po can be far wider than the real one, as it is in PbTe and Bi₂Te₃."], "structure": {"cell": {"a": 6.198, "c": 12.408}, "sites": [["Mg", "4a", 0, 0, 0], ["Hf", "4b", 0, 0, 0.5], ["Ni", "8d", 0.2671, 0.25, 0.125], ["Bi", "8c", 0, 0, 0.2448]], "relaxed_in": "r²SCAN", "starting_structure": "a calculated one from the Open Quantum Materials Database"}, "values": {"conductivity_W_per_m_K": 7.3, "conductivity_by_axis_W_per_m_K": {"a": 7.6, "b": 7.6, "c": 6.7}, "isotopically_pure_conductivity_W_per_m_K": 7.3, "conductivity_in_100_nm_grains_W_per_m_K": 4.2, "conductivity_by_axis_within_one_100_nm_grain_W_per_m_K": {"a": 4.4, "b": 4.4, "c": 3.7}, "frequency_below_which_heat_is_carried_in_100_nm_grains_cm-1": {"50%": 59, "90%": 109}, "percent_of_heat_by_the_lowest_three_branches_in_100_nm_grains": 67, "lattice_thermal_diffusivity_mm2_per_s": 3.7, "isochoric_heat_capacity_MJ_per_m3_K": 1.99, "heat_carriers": {"median_free_path_nm": 69, "median_speed_km_per_s": 2.1, "median_lifetime_ps": 26, "percent_of_heat_capacity_that_carries_half_the_heat": 1.1}, "frequency_below_which_heat_is_carried_cm-1": {"50%": 49, "90%": 94}, "percent_of_heat_by_frequency_cm-1": {"0 to 20": 7, "20 to 40": 32, "40 to 60": 28, "60 to 80": 18, "80 to 100": 8, "100 to 120": 3, "over 120": 4}, "percent_of_heat_by_branch": {"1": 23, "2": 23, "3": 33, "4": 3, "5": 2, "6": 1, "7 to 36": 14}, "modes_that_carry_the_most_heat": [{"branch": 3, "at": "q = (1/9, 0, 1/5)", "equivalent_wavevectors": 8, "frequency_cm-1": 33, "speed_km_per_s": 3.9, "lifetime_ps": 88, "percent_of_heat": 5.2}, {"branch": 3, "at": "q = (1/9, 0, 0)", "equivalent_wavevectors": 4, "frequency_cm-1": 25, "speed_km_per_s": 4.1, "lifetime_ps": 130, "percent_of_heat": 5.0}, {"branch": 3, "at": "q = (1/9, 1/9, 1/5)", "equivalent_wavevectors": 8, "frequency_cm-1": 40, "speed_km_per_s": 3.9, "lifetime_ps": 57, "percent_of_heat": 2.9}, {"branch": 3, "at": "q = (0, 0, 1/5)", "equivalent_wavevectors": 2, "frequency_cm-1": 22, "speed_km_per_s": 4.1, "lifetime_ps": 150, "percent_of_heat": 2.5}, {"branch": 3, "at": "q = (2/9, 1/9, 1/5)", "equivalent_wavevectors": 16, "frequency_cm-1": 57, "speed_km_per_s": 3.6, "lifetime_ps": 26, "percent_of_heat": 1.9}, {"branch": 3, "at": "q = (1/9, 1/9, 0)", "equivalent_wavevectors": 4, "frequency_cm-1": 34, "speed_km_per_s": 3.9, "lifetime_ps": 64, "percent_of_heat": 1.9}, {"branch": 3, "at": "q = (1/9, 0, 2/5)", "equivalent_wavevectors": 8, "frequency_cm-1": 49, "speed_km_per_s": 3.7, "lifetime_ps": 35, "percent_of_heat": 1.4}, {"branch": 2, "at": "q = (1/9, 0, 1/5)", "equivalent_wavevectors": 8, "frequency_cm-1": 20, "speed_km_per_s": 2.4, "lifetime_ps": 62, "percent_of_heat": 1.4}], "heat_capacity_weighted_anharmonic_linewidth_percent_of_frequency": 0.78, "cubic_forces_at_classical_thermal_displacements_percent_of_harmonic": 15, "four_phonon_percent_of_heat_carrying_phonons_scattering": 5, "tunnelling_percent_of_conductivity": 2}, "ground_state": {"method": "r²SCAN", "program": "dft", "energy_above_hull_meV_per_atom": 0, "magnetic_order": "none"}, "notes_on_the_results": {"notes": ["The conductivity would be 6% higher without four-phonon scattering, and 1% lower in the relaxation-time approximation.", "Our own correction for the longest sound waves, which phono3py's mesh samples poorly, gives 10% of the conductivity.", "The grains' walls are taken to scatter every phonon. The conductivity in grains includes 0.17 W/(m K) of tunnelling, which was calculated again with the walls' scattering added to the modes' widths. The values by axis within one grain include tunnelling.", "By the fitted force constants, the lowest optical mode at Γ is 75 cm⁻¹, moving the atoms mostly perpendicular to c, with 87% of its kinetic energy on Bi; and the lowest mode of the waves that double the cell, at the zone-boundary point q = (0, 0, 1), is 52 cm⁻¹, moving the atoms mostly perpendicular to c, with 65% of its kinetic energy on Bi, 19% on Hf and 13% on Ni. A mode can be low because its atoms are heavy, so these shares needn't show which atom is held most loosely.", "A separate calculation of its harmonic spectrum, by frozen waves, found no imaginary mode at its own wavevectors."]}, "run_times": {"this_property": ["Drawing of randomly displaced supercells: 1 s on 4 vCPUs (AMD EPYC).", "r²SCAN single point, 122 runs: from 28 s (36 atoms, 32 k-points) to 3.0 min (60 atoms, 60 k-points) on 16 vCPUs, summing to 2.0 h.", "phono3py and FourPhonon, phonon Boltzmann transport with three-phonon scattering and randomly sampled four-phonon processes, after a fit of force constants to given forces (12 atoms, 810 three-phonon q-points): 3.8 min on 16 vCPUs (AMD EPYC).", "Together these used 33 vCPU-hours."]}}